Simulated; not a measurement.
{"formula": "Zn2CoAsO6", "space_group": "C2/c", "property": "refractive index and optical absorption", "method": {"name": "r²SCAN+U by independent particles, moved to HSE06's gap, without excitons, local fields, phonons or spin–orbit coupling", "program": "dft"}, "notes": ["The onsets share the error of HSE06's gap. In our tests on eight compounds of Cr, Fe, Co or Ni without moments, HSE06's gap was always wider than the measured one, by 0.5 to 2.3 eV, about as much as it lay above plain r²SCAN's.", "Coordinates of k are in the reciprocal axes of the conventional cell.", "The remaining notes are on the crystal's structure and ground state.", "In a compound of low-spin Fe, Co or Ni without moments, the gap in r²SCAN+U can be too wide as well as too narrow."], "caution": "Some of these results are doubtful; see the notes after them.", "values": {"refractive_index_at_long_wavelengths": 2.06, "electronic_permittivity": 4.24, "refractive_index_at_589_nm": 2.12, "refractive_index_at_589_nm_by_polarisation": {"perpendicular to the bc plane": 2.03, "along b": 2.14, "along c": 2.18}, "birefringence_at_long_wavelengths": 0.132, "birefringence_at_589_nm": 0.151, "abbe_number": 26, "onset_of_direct_absorption_at_1_per_μm_eV": 4.52, "onset_above_band_gap_eV": 0.27, "onset_of_direct_absorption_at_10_per_μm_eV": 4.63, "direct_absorption_at_589_nm_per_μm": 0, "efficiency_of_an_ideal_solar_cell_0.5_μm_thick_by_direct_absorption_percent": 0.0}, "structure": {"cell": {"a": 9.526, "b": 8.59, "c": 4.976, "beta": 97.61}, "sites": [["Zn", "8f", 0.1888, 0.0987, 0.2959], ["Co", "4e", 0, 0.4172, 0.25], ["As", "4e", 0, 0.7621, 0.25], ["O", "8f", 0.102, 0.2665, 0.0816], ["O", "8f", 0.1023, 0.4142, 0.6105], ["O", "8f", 0.1247, 0.1049, 0.6501]], "relaxed_in": "r²SCAN+U (U = 2.3 eV on Co)", "starting_structure": "a calculated one from the Alexandria database"}, "ground_state": {"method": "r²SCAN+U", "program": "dft", "energy_above_hull_meV_per_atom": 25, "magnetic_order": "none"}, "notes_on_the_results": {"notes": ["The shift to HSE06's gap, of 1.36 eV, is probably set by d or f levels. It would then be false for the other transitions, and this spectrum far from the real one.", "Every transition is moved up by 1.36 eV, which makes the least direct gap 4.36 eV, as in HSE06. The band gap in HSE06 is 4.24 eV, and without phonons nothing is absorbed between the two.", "The transition across r²SCAN+U's least direct gap, at a point near k = (0.45, 0, 0.45), is forbidden or nearly so: its Kane energy 2|p|²/m is under 0.01 eV. No transition at that point up to 3.0 eV higher has a mean Kane energy of 1 eV.", "Some polarisation reaches 1 per μm at 4.45 eV, and at 4.56 eV all of them do, a spread of 0.12 eV. The first polarisation lies along b and the last along a, 90° apart.", "Up to 11 eV, the mean ε₂, smoothed by 0.1 eV, has peaks of 5.3 at 5.3 eV and 3.9 at 6.6 eV.", "If this gap lies between the filled and the empty d levels of Co, HSE06 may overstate it, since in pyrite it sets such levels over 1 eV farther apart than GW does (Zhang and Jiang, 2021, Front. Chem. 9, 747972). The onsets would then be too high, and the index too low."], "on_the_method": {"known_error": "In our test on pyrite, in which so large a shift was set by d levels, this method put the edge of absorption over 1 eV too high."}}, "run_times": {"this_property": ["HSE06 single point with band energies (20 atoms, 54 k-points, bands at 7 k-points): 63 s on 16 vCPUs (Intel Xeon).", "r²SCAN+U single point with independent-particle optics (20 atoms, 196 k-points, 152 bands, k·p interpolation between the k-points): 56 s on 16 vCPUs (Intel Xeon).", "r²SCAN+U single point with independent-particle optics (20 atoms, 196 k-points, 1 k-point for the optics, 39 empty bands): 14 s on 16 vCPUs (AMD EPYC).", "Together these used 35 vCPU-minutes."]}}